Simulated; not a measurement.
{"formula": "WO2Cl2", "space_group": "Pmc2_1", "property": "second-order optical susceptibility", "method": {"name": "r²SCAN perturbation theory to third order, for the electrons at low frequency with the ions held, on the structure from r²SCAN+rVV10", "program": "The DFT code, with our own scripts for the figures over directions", "known_error": "In our tests on 17 crystals with gaps over 1.5 eV in r²SCAN, a main entry was typically 15% from the one measured with infrared light and at worst 3 times it, in NaNO₂, and small entries were far rougher."}, "notes": ["The response has local fields but no excitons, and keeps r²SCAN's own gap, which is about 2.5 eV on its k-mesh, though a mesh can miss the band edges.", "d is half of χ⁽²⁾, in Voigt's notation with x, y and z along a, b and c. Symmetry, and Kleinman's at low frequency, gives the entries that aren't listed, and all change sign in the inverted crystal.", "A powder's d is Kurtz and Perry's root mean square over orientations, which ignores phase matching. The largest d is a size, without its sign.", "The values leave out spin–orbit coupling.", "The remaining notes are on the crystal's structure and ground state.", "The gap in r²SCAN+rVV10 is typically 20 to 30% too narrow, by our tests."], "caution": "The crystal's structure or ground state is in some doubt; see the notes after the results.", "structure": {"cell": {"a": 7.978, "b": 3.865, "c": 7.623}, "sites": [["W", "2a", 0, 0.0554, 0], ["O", "2a", 0, 0.0071, 0.2308], ["O", "2a", 0, 0.4925, 0.483], ["Cl", "4c", 0.2838, 0.0165, 0.4664]], "relaxed_in": "r²SCAN+rVV10", "starting_structure": "a calculated one from the Materials Project"}, "values": {"powder_d_pm_per_V": 6.27, "largest_d_with_pump_and_harmonic_polarised_alike_pm_per_V": 13.8, "light_polarised_for_that_d": "along c", "d_pm_per_V": {"d33": -13.8, "d31": -1.42, "d32": -0.73}, "refractive_indices_for_light_polarised": {"along a": 1.785, "along b": 1.884, "along c": 1.944}, "miller_ratio_pm_per_V": 0.399}, "ground_state": {"method": "r²SCAN+rVV10", "program": "dft", "energy_above_hull_meV_per_atom": 17, "magnetic_order": "none"}, "notes_on_the_results": {"notes": ["Miller's ratio is the powder's d over the cube of the mean linear susceptibility. The run bounds its own numerical error at 0.03 pm/V in an entry of d.", "The remaining notes are on the crystal's structure and ground state.", "The crystal lies 17 meV per atom above another structure of this formula, one from our own calculations in space group Cc."]}, "run_times": {"this_property": ["r²SCAN DFPT Raman tensors and χ⁽²⁾ with their ground state (10 atoms, 54 k-points, further k-points of its own for the field's response): 1.7 min on 16 vCPUs (AMD EPYC)."]}}